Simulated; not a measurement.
{"fragment": "Rh(CH3C(CH2)CH3)(CO)2", "formula": "RhC6H8O2", "face": "RhAl(110)", "about": "Part of a network of reactions for the thermal atomic layer deposition of RhAl on itself. The slab was cut from the crystal at rev-vdW-DF2's lattice (a = 2.990 Å), and is 6.4 Å thick, with its lowest 50% of atoms held and Al and Rh outermost. In rev-vdW-DF2 it had the lowest surface energy of 8 endings of 5 low-index faces that aren't polar, each in its smallest cell, at chemical potentials midway between those of the film's equilibria with its two neighbouring solids. In rev-vdW-DF2's tests of this slab with Cl, CO and an adatom, a finer k-mesh than the energies' moved an energy of adsorption by up to 0.04 eV (2.3%), a wider cell (where the site was the same) by 0.009 eV (0.5%), and more held layers by 0.06 eV (3.7%), where the percentages are of those energies' mean size.", "method": "Plane-wave PAW DFT. rev-vdW-DF2 made the structures and vibrations, from starts that learned potentials proposed, and r²SCAN+rVV10, optB88-vdW and RPBE are single points on those structures. optB88-vdW is close kin to rev-vdW-DF2, so their agreement shows little, and RPBE has no dispersion, so it binds large fragments too weakly. A star marks what is adsorbed. Each fragment is alone in its cell on a clean face, where a film that grows is crowded and rough. Energies are electronic, with no zero-point energy unless they say so. The slab is Al32Rh32, with its lowest 32 atoms held, in a cell of 1.01 nm² by 25 Å, with a dipole correction. Its k-mesh is 2×2 shifted for structures and 3×3 for energies, which are extrapolated from a Gaussian smearing of 0.2 eV. Each energy had a search for lower electronic states. rev-vdW-DF2's also tested for a magnet, and the other methods have spin only where it found one. Free molecules and solids were relaxed in rev-vdW-DF2 too, in cells and meshes of their own, and each method has one cutoff for them and the slab. Atoms count as bonded within 1.22 times the sum of their covalent radii plus 0.1 Å, and hollows of different stacking aren't told apart. Wavenumbers are with the slab held still, so by the reduced mass the stretch of a bond to one of its atoms is too low, by up to about half where that atom is much the lighter.", "search": "The learned potential PET-MAD relaxed 112 starts, which were made by docking it at random sites. It then tried 96 changes to the lowest. Another learned potential relaxed 144 more starts. DFT relaxed 4 of the proposed structures.", "known_errors": ["Against 9 binding energies of H, O and small molecules on Ru, Rh and Ir, derived from measurements, the mean absolute error was 0.33 eV (29% of the mean size) in rev-vdW-DF2, 0.49 (43%) in r²SCAN+rVV10, 0.33 (29%) in optB88-vdW and 0.29 (25%) in RPBE. In rev-vdW-DF2, all of them were too strong. RPBE's error is mostly that of NH₃ and two alkanes, which it binds too weakly or not at all. In rev-vdW-DF2, 7 differences between them of over 0.2 eV (0.61 on average) were 25% off, and 100% had the right sign. So rev-vdW-DF2 missed our pass mark (0.2 eV and 25%, with differences under 50% off and 85% right in sign). Trends between faces are barely tested. No measured case had a halogen, a precursor or a large ligand, or was on Mo or a compound.", "In all 26 whole reactions that were checked against tabulated enthalpies (of metal halides, carbonyls and RuO₄), all four methods put the way from the gaseous precursor to the film too far uphill, by a mean 1.6 to 1.9 eV a molecule (47% to 57% of the mean size). Their spread doesn't show this error, and how it's shared among the steps is unknown.", "A random 75 early fragments were searched again, about three times as hard and from another seed. In rev-vdW-DF2 that found a state over 0.1 eV lower (3% of a mean formation energy) in 6 of them, by at most 0.8 eV. The larger ones among them had had about 50 to 65 starts on PET-MAD, where later ones have 112."], "first_starts_that_became_something_else_on_PET-MAD": {"Rh(CH3C(CH2)CH3)(CO)* + CO*": 5, "Rh(CO)2* + CH3C(CH2)CH3*": 1}, "formation_energy_eV": {"reaction": "Rh(solid) + 6 CH4(g) + 2 H2O(g) → Rh(CH3C(CH2)CH3)(CO)2* + 10 H2(g)", "rev-vdW-DF2": 4.45, "r²SCAN+rVV10": 5.06, "optB88-vdW": 4.21, "RPBE": 6.43, "range": "2.22 eV, 44% of their mean size (0.85 eV without RPBE)", "signs": "agree"}, "in_rev-vdW-DF2": {"bonded": "Rh to 2 Al and 2 Rh; C to 1 Rh (×2)", "bonds_to_the_slab_Å": {"Rh1–Al(s)": [2.42, 2.52], "Rh1–Rh(s)": [2.81, 2.81], "C14–Rh(s)": [2.05], "C16–Rh(s)": [2.05]}, "own_bonds_Å": {"Rh1–C2": 2.29, "Rh1–C5": 2.5, "C2–C5": 1.39, "C5–C6": 1.5, "C5–C10": 1.5, "Rh1–C14": 2.04, "C14–O15": 1.18, "Rh1–C16": 2.04, "C16–O17": 1.18}, "bader_charge_e": -0.97, "bader_charges_e": {"Rh1": -0.42, "C2": -0.1, "C5": -0.03, "C6": 0.01, "C10": 0.01, "C14": 0.8, "O15": -1.12, "C16": 0.8, "O17": -1.12}, "work_function_eV": {"clean": 5.05, "with_it": 4.68}, "d_band_centre_of_the_bonded_atoms_when_clean_eV": -1.61, "largest_move_of_a_slab_atom_Å": 0.15, "wavenumbers_cm-1": "41 54 67 73 99 103 137 147 173 186 209 211 223 231 309 343 377 382 390 413 434 439 445 487 792 799 926 931 947 982 1029 1042 1262 1348 1353 1362 1404 1412 1424 1442 1531 1785 1814 2851 2857 2939 2944 3038 3039 3050 3140", "poses_and_their_eV_above_it_on_the_structures_mesh": [["Rh to 2 Al and 2 Rh; C to 1 Rh (×2)", 0.0], ["Rh to 2 Al and 2 Rh; C to 1 Rh (×2)", 0.13], ["Rh to 1 Al and 2 Rh; C to 1 Rh (×2)", 0.26]], "structure_Å": "Rh1 0.00 0.00 1.80; C2 -0.28 -0.39 4.04; H3 0.73 -0.56 4.39; H4 -0.78 0.52 4.39; C5 -1.04 -1.45 3.56; C6 -2.53 -1.35 3.44; H7 -2.90 -1.72 2.46; H8 -2.91 -0.33 3.59; H9 -3.00 -2.01 4.20; C10 -0.47 -2.83 3.45; H11 -0.94 -3.48 4.21; H12 0.62 -2.86 3.59; H13 -0.71 -3.30 2.47; C14 -1.47 1.40 2.00; O15 -1.91 2.05 2.88; C16 1.81 -0.93 2.00; O17 2.56 -1.14 2.89; Al(s) 0.96 1.35 -0.09; Al(s) -0.87 -1.24 -0.09; Rh(s) 1.79 -1.15 -0.03; Rh(s) -1.68 1.30 -0.04"}, "run_times": ["a search for a fragment's poses with the learned potential PET-MAD (81 atoms): 648 s on 16 vCPUs (AMD EPYC).", "relaxations with a learned potential, and not DFT (81 atoms): 38 s on one shared H100.", "rev-vdW-DF2 relaxation of a slab, 5 runs (64 to 81 atoms): 21 to 795 s each on 16 vCPUs (AMD EPYC, Intel Xeon).", "rev-vdW-DF2 single point on a slab, with a search for lower electronic states, 3 runs (64 to 81 atoms): 12 to 183 s each on 16 vCPUs (AMD EPYC).", "r²SCAN+rVV10 single point on a slab, with a search for lower electronic states, 2 runs (64 to 81 atoms): 72 to 108 s each on 16 vCPUs (AMD EPYC).", "optB88-vdW single point on a slab, with a search for lower electronic states, 2 runs (64 to 81 atoms): 21 to 42 s each on 16 vCPUs (AMD EPYC, Intel Xeon).", "RPBE single point on a slab, with a search for lower electronic states, 2 runs (64 to 81 atoms): 18 to 78 s each on 16 vCPUs (AMD EPYC, Intel Xeon).", "rev-vdW-DF2 force constants of an adsorbate by finite differences in the DFT code, 3 runs (81 atoms): 400 to 858 s each on 16 vCPUs (AMD EPYC, Intel Xeon)."]}